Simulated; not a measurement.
{"film": "amorphous Ga₂O₃", "defect": "one added H", "method": "Plane-wave PAW DFT in VASP 6.6.1, with the potentials In_d, Ga_d_GW, Zn, O and H, at 450 eV, in a periodic amorphous cell of about 72 metal atoms, made self-consistent at the one k-point (¼, ¼, ¼). Each run begins with a rough one in PBEsol, which in a charged cell gives a BRMIX warning, as it starts from neutral atoms. Every run is a single point at a structure that r²SCAN relaxed in our DFT code, in a cell that a learned potential had quenched. A defect's structure is a minimum from a search about one site. It needn't be the lowest there, nor its charge the stable one. The cell has one defect for about 100 O, and a uniform background cancels any charge. Its O are matched to the perfect film's by the least movement, which also names any vacant site, and a distance from the defect is from the nearest of that site and its H. r²SCAN and LAK are meta-GGAs, and HSE06 is a screened hybrid. A quadrupole coupling, as NMR sees it, is C_Q = eQV_zz/h, where V_zz is the largest principal value in size of the electric field gradient at the nucleus, with the atoms at rest and no spin. η is that tensor's asymmetry, from 0 to 1, and near 1 the sign of C_Q means little. Q is 2.85783 for ²H, −25.58 for ¹⁷O, 772 for ¹¹⁵In, 107 for ⁷¹Ga and 122 for ⁶⁷Zn, in mb (Pyykkö, Mol. Phys. 116, 1328, 2018), the last good to 8%. The cores are frozen, so their polarisation is left out. The atoms described are any H, any hydroxyl's O, the nearest metal to any H on metal and, where electrons are trapped, the nearby metal or pair of metals whose spheres gain most s electrons in r²SCAN. Beside an H, those must also match the metals that hold the electrons in our DFT code. If that leaves no O or no metal, the most changed one is added, which is that within 4 Å whose 1s level the defect moves most, up or down. In, Ga and Zn count as bonded to O within 2.65, 2.35 and 2.5 Å, and to H within 2.45, 2.2 and 2.25, and H to O within 1.3.", "film's_making": "The film is modelled by 8 cubic, periodic and stoichiometric cells of 180 atoms, with no surface and no hydrogen of their own. A learned potential cooled each from a melt, at 10 K/ps from 1,900 to 700 K, at no pressure. r²SCAN relaxed the cells to zero pressure, though a cube keeps a shear stress of about 1 GPa, and aged them: it put a vacancy (neutral, and +2) or a proton at each O, or a hydride beside each metal atom, relaxed, undid that and relaxed again, and kept any form that was over 0.04 eV lower with no O–O or metal–metal bond. A wider search can still find lower ones. A sputtered or ALD film isn't made so, and its structure may differ.", "known_errors": "Against PySCF's r²SCAN with all electrons in 11 small molecules, the gradients at In, Ga and Zn were on average 10 to 12% too small with the usual potentials, and 2 to 4% with semicore ones, which free the next s and p shells. With either they were about 4% too small at O, and 3% too large at H. In four cells of amorphous InGaZnO₄, semicore potentials raised In's by 10%, Ga's by 9% and Zn's by 4%. No value here is corrected for that. In five defects' cells with the usual potentials, a cutoff of 600 eV or four k-points moved an element's in r²SCAN by under 1% on average. No larger cell was tried, and no second code has repeated a film.", "lab_check": "Against seven measured couplings of Zn, Ga and O in crystalline oxides and hydroxides, r²SCAN's median miss was 20%, which misses our bar of 15%, LAK's 20% and HSE06's 18%. r²SCAN's were 20 to 26% too small at three Ga, 43% at the one Zn, and up to 17% too large at three O. With semicore potentials, which we tried afterwards, its median miss was 18%. We found none at In or H, or in a film.", "series": "Quadrupole couplings: added H atoms in amorphous Ga₂O₃", "cell": {"name": "cell 3, site 104", "atoms_with_no_defect": "Ga72 O108", "side_Å": 12.74, "film's_density_g/cm³": 5.26}, "charge": "+1", "hydrogen_is": "a hydroxyl", "atoms_within_4_Å_of_the_defect_or_described_below,_by_their_numbers_in_this_cell,_xyz_in_Å": "H 180: 0.00 0.00 0.00; O 105: 0.27 0.73 -0.59; O 85: -0.89 -1.40 0.91; O 117: 0.53 0.85 2.10; Ga 61: 0.82 2.09 0.69; O 87: -1.92 -0.67 -1.29; Ga 16: -0.67 -2.18 -0.83; Ga 60: -1.09 1.07 -1.96; Ga 7: -0.96 -0.14 2.51; Ga 22: -2.97 -0.66 0.32; O 104: -2.55 0.40 1.72; Ga 52: 1.57 -0.85 -2.57; O 134: 2.48 -1.68 -1.15; O 156: 0.15 0.23 -3.21; Ga 55: 0.17 -2.71 1.81; O 159: -2.51 1.93 -0.94; O 162: 2.64 2.06 0.18; O 151: 0.25 -2.26 -2.47; O 157: 0.52 -3.34 0.05; O 121: -0.27 3.39 -0.11; O 177: -0.24 -1.61 3.44; O 109: -0.44 2.68 -2.67; O 174: 3.60 -0.54 1.13; Ga 39: -2.13 3.28 0.26", "nuclei": [{"nucleus": "²H of atom 180", "is": "a hydroxyl's H", "neighbours_(and_how_many_O_each_metal_has)": "nearest O at 0.975 and 1.89 Å; its O has Ga at 1.95 Å (5 O), Ga at 1.96 Å (5 O)", "C_Q_MHz": {"r²SCAN": 0.255, "LAK": 0.255, "HSE06": 0.257}, "η": {"r²SCAN": 0.09, "LAK": 0.1, "HSE06": 0.09}}, {"nucleus": "¹⁷O of atom 105", "is": "a hydroxyl's O", "neighbours_(and_how_many_O_each_metal_has)": "Ga at 1.95 Å (5 O), Ga at 1.96 Å (5 O); H at 0.975 Å", "from_the_defect_Å": 0.98, "in_the_perfect_film": "Ga at 1.85 Å (4 O), Ga at 1.97 Å (5 O), Ga at 2.13 Å (6 O)", "moved_from_there_Å": 0.56, "in_the_perfect_film_in_r²SCAN": {"C_Q_MHz": -3.33, "η": 0.97}, "C_Q_MHz": {"r²SCAN": -5.7, "LAK": -5.96, "HSE06": -5.73}, "η": {"r²SCAN": 0.79, "LAK": 0.68, "HSE06": 0.83}}, {"nucleus": "⁷¹Ga of atom 52", "is": "the most changed metal within 4 Å", "neighbours": "O at 1.88, 1.88, 1.89, 1.94 and 2.20 Å; nearest metal Ga at 3.05 Å", "from_the_defect_Å": 3.13, "in_the_perfect_film": "O at 1.93, 1.94, 1.94, 1.95, 2.13 and 2.22 Å; nearest metal Ga at 2.94 Å", "moved_from_there_Å": 0.2, "in_the_perfect_film_in_r²SCAN": {"C_Q_MHz": -16.2, "η": 0.51}, "C_Q_MHz": {"r²SCAN": -20.8, "LAK": -20.9, "HSE06": -21.6}, "η": {"r²SCAN": 0.75, "LAK": 0.75, "HSE06": 0.74}}], "other_atoms_within_4_Å": {"columns": "the atom (and its neighbours), its distance from the defect in Å, C_Q in MHz in the perfect film in r²SCAN, the same here in r²SCAN, LAK and HSE06, and η here in r²SCAN", "rows": ["O 85 (Ga4) 1.89 3.40 2.67 2.45 2.86 0.79", "O 117 (Ga3) 2.32 5.80 5.37 5.00 5.58 0.26", "Ga 61 (5 O, was 4 O) 2.35 2.2 -7.5 -7.7 -8.0 0.45", "O 87 (Ga4) 2.41 2.23 -1.92 -1.88 -1.92 0.99", "Ga 16 (5 O) 2.43 29.8 21.3 21.5 22.0 0.36", "Ga 60 (5 O) 2.49 22.3 21.7 22.2 22.3 0.18", "Ga 7 (5 O) 2.69 -17.0 -17.0 -17.2 -17.6 0.78", "Ga 22 (5 O) 3.06 -17.1 -18.6 -18.7 -19.2 0.38", "O 104 (Ga3) 3.10 4.37 4.89 4.59 5.08 0.22", "O 134 (Ga3) 3.21 6.10 5.73 5.42 5.92 0.23", "O 156 (Ga3) 3.22 6.13 7.12 6.74 7.29 0.19", "Ga 55 (5 O) 3.26 9.9 -7.1 -7.1 -7.4 0.70", "O 159 (Ga3) 3.31 5.96 5.62 5.31 5.80 0.63", "O 162 (Ga3) 3.35 5.24 5.54 5.20 5.72 0.61", "O 151 (Ga3) 3.36 5.47 6.19 5.97 6.28 0.45", "O 157 (Ga3) 3.38 4.28 3.93 3.68 4.09 0.27", "O 121 (Ga3) 3.40 7.34 7.10 6.82 7.20 0.48", "O 177 (Ga3) 3.81 -3.49 -3.70 -3.52 -3.82 0.71", "O 109 (Ga3) 3.81 5.55 5.71 5.36 5.89 0.09", "O 174 (Ga3) 3.82 4.03 4.18 3.91 4.24 0.09", "Ga 39 (4 O) 3.92 24.8 20.1 20.0 20.6 0.43"]}, "run_times": ["r²SCAN ground state, with core levels and field gradients, in VASP, 2 runs (180 to 181 atoms): 475 to 775 s each on 16 vCPUs (AMD EPYC, Intel Xeon).", "LAK ground state, with core levels and field gradients, in VASP (181 atoms): 766 s on 16 vCPUs (AMD EPYC).", "HSE06 ground state, with core levels and field gradients, in VASP (181 atoms): 2,698 s on 16 vCPUs (Intel Xeon)."]}